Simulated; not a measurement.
{"formula": "Na3CrPu2Se6", "space_group": "C2/m", "property": "refractive index and optical absorption", "method": {"name": "r²SCAN by independent particles, moved to HSE06's gap, without excitons, local fields, phonons or spin–orbit coupling", "program": "dft", "known_error": "We have no test on magnets, and in our tests on 54 other crystals with direct gaps over 1.2 eV, it missed the refractive index measured below the gap by 3% on average."}, "notes": ["Spin–orbit coupling, which is left out, splits a partly filled f shell, and may change the gap and this spectrum markedly.", "HSE06 can open a false gap in a magnetic chalcogenide, pnictide or intermetallic compound of V, Cr, Fe, Co or Ni that is really a metal, or make a real gap far too wide: in one of our tests three times the measured one.", "The onsets share the error of HSE06's gap. We have no test on such magnets, and in our tests on four magnetic dioxides of actinides HSE06 missed the measured gap by 0.3 eV on average.", "The remaining notes are on the crystal's structure and ground state.", "A partly filled 5f shell has several states in r²SCAN, and a calculation can end in one that is up to 0.1 eV per atom above the lowest, with another gap and another ranking of the magnetic orders.", "r²SCAN puts the filled 5f levels of plutonium too high and the empty ones too low, so the real gap may be much wider than r²SCAN's.", "The ground state's two gaps alone don't show whether spin–orbit coupling has inverted the bands.", "r²SCAN can choose the wrong magnetic order, or give one to a crystal that really has none."], "caution": "Some of these results are doubtful; see the notes after them.", "values": {"refractive_index_at_long_wavelengths": 2.62, "electronic_permittivity": 6.85, "refractive_index_at_589_nm": 2.59, "refractive_index_at_589_nm_by_polarisation": {"along b": 2.17, "nearly perpendicular to the ab plane": 2.46, "at 9° from a": 3.18}, "birefringence_at_long_wavelengths": 0.43, "birefringence_at_589_nm": 1.014, "abbe_number": null, "onset_of_direct_absorption_at_1_per_μm_eV": 1.47, "onset_above_band_gap_eV": 0.35, "onset_of_direct_absorption_at_10_per_μm_eV": 1.72, "direct_absorption_at_589_nm_per_μm": 17, "efficiency_of_an_ideal_solar_cell_0.5_μm_thick_by_direct_absorption_percent": 22.8}, "structure": {"cell": {"a": 7.141, "b": 12.231, "c": 7.276, "beta": 109.18}, "sites": [["Na", "2a", 0, 0, 0], ["Na", "4g", 0, 0.3327, 0], ["Cr", "2d", 0, 0.5, 0.5], ["Pu", "4h", 0, 0.1674, 0.5], ["Se", "4i", 0.2703, 0, 0.7182], ["Se", "8j", 0.2275, 0.3473, 0.7255]], "relaxed_in": "r²SCAN", "starting_structure": "a calculated one from the Alexandria database"}, "ground_state": {"method": "r²SCAN", "program": "dft", "energy_above_hull_meV_per_atom": 44, "magnetic_order": "ferromagnetic", "kind_of_order_is_decided_in_this_method": false}, "notes_on_the_results": {"notes": ["Every transition is moved up by 0.97 eV, which makes the least direct gap 1.33 eV, as in HSE06. The band gap in HSE06 is 1.11 eV, and without phonons nothing is absorbed between the two.", "The transition across r²SCAN's least direct gap, at Γ, is weak: its Kane energy 2|p|²/m is 0.04 eV, as a mean over polarisations. The first transition at that point whose mean Kane energy is 1 eV or more lies 1.95 eV higher.", "Some polarisation reaches 1 per μm at 1.36 eV, and at 1.66 eV all of them do, a spread of 0.31 eV. The first polarisation lies at 9° from a and the last nearly perpendicular to the ab plane, 76° apart. In between, the strongest absorption falls back to 1.9 per μm, at 1.56 eV.", "Up to 8 eV, the mean ε₂, smoothed by 0.1 eV, has peaks of 4.3 at 1.9 eV and 6.4 at 4.6 eV.", "Light of 589 nm lies above the direct gap, so the index there is the real part of a complex one, which we haven't tested and which can change fast with the wavelength. The mean index doesn't rise from 656 nm to 486, where it is 2.87 and 2.41, so it has no Abbe number.", "Sunlight (AM1.5G) offers 44.0 mA/cm² above the band gap of 1.11 eV, of which a film 500 nm thick on a mirror, with no reflection at its front, absorbs 30.6 by direct transitions. With only the radiative loss of a perfect absorber with that gap, a film's efficiency would be 22.8%. That is as uncertain as the absorption near the edge.", "The shift exceeds the gap that it corrects, so the strength of the absorption near the edge is uncertain. Where that absorption is strong, the index is uncertain too, even at long wavelengths. In a magnet one shift for all transitions is crude, and those within an ion's own shell, which colour many such crystals, are missing. With Pu, spin–orbit coupling could lower the edge by anything from almost nothing to about 1.2 eV, and no value from this spectrum is corrected for that. If p, d or f levels of Pu form a band edge, spin–orbit coupling mixes them, which can brighten a weak or forbidden transition, though not one that parity forbids, and can shrink the spread between polarisations. r²SCAN misplaces the f levels of Pu, so the transitions from or to them are unreliable.", "The remaining notes are on the crystal's structure and ground state.", "The ground state's moments on plutonium are the spins alone, without the orbital moments that spin–orbit coupling brings. The real moments on plutonium, and their order, may be quite different, or they may vanish.", "The magnetic order is undecided, since the lowest states are too close to rank with confidence.", "The gap depends on the order: in r²SCAN and on the same k-points, another state, with opposed spins and no net moment, has a gap that is 0.09 eV wider."]}, "run_times": {"this_property": ["HSE06 single point with band energies, 2 runs (12 atoms, 3×3×3 k-mesh, bands at 8 k-points, spin-polarised): 9.2 to 11 min each on 16 vCPUs (Intel Xeon).", "PBEsol+U single point, 2 runs (12 atoms, 8 k-points, spin-polarised): 19 to 34 s each on 4 vCPUs (Intel Xeon).", "PBEsol+U search for the lowest filling of the orbitals (12 atoms, 8 k-points, spin-polarised, light settings): 3.4 min on 4 vCPUs (Intel Xeon).", "r²SCAN single point with independent-particle optics, 2 runs (12 atoms, 192 k-points, spin-polarised): 4.9 min (1 k-point for the optics, 45 empty bands) and 19 min (84 empty bands, k·p interpolation between the k-points) on 16 vCPUs.", "Together these used 12 vCPU-hours."]}}